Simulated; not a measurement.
{"formula": "CaY2Ag6", "space_group": "P6/mmm", "property": "relaxed structure and formation energy", "method": {"name": "r²SCAN", "program": "dft", "known_error": "On alloys and other crystals with few anions or none in our tests, it missed measured formation enthalpies by 0.05 eV per atom and volumes by 1.5% on average. Its competing phases and elements may have used any of our builds. Put on one zero, their energies agreed within 0.13 meV per atom in nine of ten, but about one magnetic run in fifty ended in another state."}, "notes": ["A learned potential took the relaxation's first steps, and DFT finished it. No distortion of lower symmetry was looked for, except any that an order of spins or orbitals brings, so the crystal may be unstable against one.", "The hull is built from a list of measured and predicted phases of these elements, in the same method. Most of those were relaxed by a learned potential and then loosely by DFT, which in a few left the potential's cell as it was.", "In our tests the cohesive energies of 22 transition metals missed by 0.4 eV per atom on average, and a compound carries its elements' errors in proportion.", "The states at the Fermi level are averaged over about 0.1 eV.", "The formation energy is relative to fcc Ca, hcp Y (ferromagnetic in r²SCAN, unlike the real metal; the moments lower that metal by about 40 meV per Y atom) and fcc Ag.", "Our list of phases has no other structure of this formula, so none was compared."], "structure": {"cell": {"a": 8.163, "c": 3.494}, "sites": [["Ca", "1a", 0, 0, 0], ["Y", "2c", "1/3", "2/3", 0], ["Ag", "6k", 0.3344, 0, 0.5]], "relaxed_in": "r²SCAN", "before_relaxation": {"source": "a guess, made by putting other elements into a known structure and scaling its cell", "space_group": "P6/mmm", "cell": {"a": 8.143, "c": 3.579}, "sites": [["Ca", "1a", 0, 0, 0], ["Y", "2c", "1/3", "2/3", 0], ["Ag", "6k", 0.3318, 0, 0.5]]}}, "values": {"formation_energy_eV_per_atom": -0.248, "energy_above_hull_meV_per_atom": 56, "cohesive_energy_eV_per_atom": 3.31, "band_gap_eV": 0.0, "states_at_fermi_level_per_eV_per_atom": 0.59, "unenhanced_sommerfeld_coefficient_mJ_per_K2_per_mol_of_atoms": 1.39, "density_g_per_cm3": 7.13, "volume_Å3_per_atom": 22.4, "magnetic_order": "none", "dimensions_of_bonding": 3, "is_polar": false, "nearest_neighbours_Å": {"Ag–Ag": 2.7, "Y–Ag": 3.23, "Ca–Ag": 3.24}, "neighbours": {"Ca": "12 Ag at 3.24 Å and 2 Ca at 3.49 Å", "Y": "12 Ag at 3.23 Å and 2 Y at 3.49 Å", "Ag": "5 Ag (1 at 2.70, 2 at 2.73 and 2 at 3.49 Å), 4 Y at 3.23 Å and 2 Ca at 3.24 Å"}, "lowest_mixture_of_other_formulas": [{"formula": "YAg2", "space_group": "I4/mmm", "share_of_atoms": 0.667, "formation_energy_eV_per_atom": -0.315, "structure_is_from": "the Materials Project"}, {"formula": "CaAg2", "space_group": "Imma", "share_of_atoms": 0.333, "formation_energy_eV_per_atom": -0.28, "structure_is_from": "the Materials Project"}], "energy_above_that_mixture_meV_per_atom": 56}, "notes_on_the_results": {"notes": ["No lower state came from starting with parallel or opposed spins."]}, "run_times": {"relaxation_and_ground_state": ["The learned potential PET-MAD, first guess at the structure, which DFT may not use (9 atoms): 10 s on 4 vCPUs (Intel Xeon).", "r²SCAN single point, 8 runs (9 atoms): from 8 s (250 k-points, light settings) to 16 s (250 k-points, spin-polarised, light settings) on 4 vCPUs (AMD EPYC), summing to 95 s.", "r²SCAN single point, 3 runs (18 atoms, spin-polarised, light settings): from 12 s (5×5×5 k-mesh) to 39 s (180 k-points) on 16 vCPUs (AMD EPYC), summing to 64 s.", "r²SCAN relaxation (9 atoms, 275 k-points, 5 steps): 18 s on 4 vCPUs (AMD EPYC).", "r²SCAN single point with band energies (9 atoms, 275 k-points, bands at 118 k-points): 13 s on 16 vCPUs (AMD EPYC).", "Together these used 29 vCPU-minutes."]}}